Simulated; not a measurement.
{"film": "amorphous Hf₂Si₂O₅N₂", "gas": "H₂O", "bond": "Hf–O", "reaction": "Hf–O + H₂O → Hf–OH + H–O", "method": "Plane-wave PAW DFT in VASP 6.6.1, at Γ, in fixed periodic cells with one molecule and no spin. The learned potential PET-MAD, with D3(BJ), proposed paths from each bond's roomiest sides, chose the bonds that DFT repeats, and chose the optimiser's steps. r²SCAN+rVV10 converged every minimum and saddle on its own forces at 400 eV, and relaxed down both sides of each saddle. Vibrations, and the energies that an outcome or a doubt quotes, are also at those settings. The other energies are single points at those structures, at 600 eV and with harder PAW datasets for most non-metals, in r²SCAN+rVV10, r²SCAN, rev-vdW-DF2 and PBE0-D3(BJ), of which the last three may prefer other structures. The top and the products were also tried as a triplet and with opposed spins, in r²SCAN+rVV10.", "cells": "The film is modelled by 6 periodic cells, with no surface, which were chosen from 12 for a low energy, a wide gap and few dangling bonds. First the learned potential PET-MAD-S 1.6 quenched them from the melt at a median of about 70 K/ps, with springs to keep hot anions from pairing. r²SCAN, in an earlier build of our DFT code, then aged each by keeping whichever of over 100 local disturbances lowered it, and r²SCAN+rVV10 relaxed it to zero stress. This record uses 3 of them, with their atoms relaxed again in VASP.", "atoms_in_a_cell": {"Hf": 20, "N": 20, "O": 50, "Si": 20}, "check_against_measurements": "These reactions missed our check against the literature, which is thin, and covers only H₂O and H₂ at Si–O, Ge–O, Si–Si and Si–N. With zero-point energies, r²SCAN+rVV10's lowest energies of reaction were 0.5 to 1.6 eV under four measured enthalpies, in silica, a sodium silicate and amorphous silicon, with one sign right. That mean error of 1.1 eV, or 530% of their size, misses both our first mark of 35% and the looser 0.3 eV that replaced it. Looking afterwards, we found each measured value between our lowest and typical ones, so these quickly made cells' most strained bonds are probably weaker than those that such measurements see. Only two of three measured orders were right, as H₂ came out harder to free from silicon than from its nitride. Two barriers met their mark of 25% on average, which says little: H₂'s release from silicon was 36% too high, and SiO₂'s typical barrier for H₂O matched a value that a model only extrapolates from the growth of cracks.", "known_errors": "In 14 such reactions of small molecules, all four functionals put the top too low against CCSD(T), by 0.16 to 0.23 eV on average (12 to 18%). So their agreement doesn't bound the error, and a rate may be 10³ to 10⁴ times too high at 25 °C, though tunnelling would raise the true one. Their energies of reaction were 0.03 to 0.05 eV off (4 to 8%). At 26 bonds in films, none of them a sulphide or selenide, our second DFT code agreed in r²SCAN+rVV10 to about 0.01 eV (1 to 2%). So did a 2×2×2 mesh, but for In₂O₃ and silicon's Si–Si, where it was 0.05 to 0.08 eV higher (3 to 13%). The search can miss the molecule's lowest pose near a bond, which leaves a barrier too low. The rest is by the learned potential. In a cell twice as wide, tops moved by 0.05 eV on average (3%) and products by 0.08 eV (13%), mostly down. The choice of random bonds leaves a typical value unsure by about 0.2 eV (11% of a top, and 27% of an energy of reaction), and a lowest value depends on these cells' few most strained bonds. The search is less sure in a film with a metal. In three of six such cases, twice the effort found a top or products 0.3 to 0.4 eV lower (about half the lowest values' mean size). It moved medians by up to 0.4 eV (45% of their mean size) for H₂O, and by up to 1.9 eV (160%) for HBr in Al₂O₃, so a large molecule's typical values in a dense film mean little.", "definitions": "The molecule H–Y splits across one of the film's bonds M–X, to give M–Y and X–H. Here M is Hf, X is O, and Y is the molecule's O. At a metal, Y usually ends among several cations, of which M is only one and needn't be the nearest, so a film's different bonds can give much the same products. Energies over the free gas include the strain of making room in a cell of fixed volume, which a surface would spare, and which can outweigh the bonds' own energies in a dense film or for a large molecule. The molecule reacts alone, inside the film. A second molecule, a surface, a charge or a radical can lower the barrier greatly. Other reactions, as where H goes to an atom that isn't bonded to M, weren't searched, and may be easier or end lower. These products too may lie lower once they have moved further apart. The top is the path's highest saddle, and the barrier counts from the lowest minimum found before it, which is usually the intact molecule near the bond or bound to M. Its way through the film to that minimum isn't included, and may be the slower step. The potential also proposed other forms of the molecule and of the products near the path's two ends, and the ways between those and the path weren't followed. The energy of reaction is that of the products' lowest form found. Where the film relaxed lower once the gas was taken away, energies count from that. Rates are for one bond, by harmonic transition-state theory, with no tunnelling or back reaction. Only the molecule, M, X and X's own H vibrate, none more softly than 60 cm⁻¹. A prefactor goes with the barrier as given, and so holds the zero-point term. The rate at 1 bar is the rate once there times the chance that a molecule is there, in equilibrium with an ideal gas, and free energies have each gas at 1 bar. The film needn't last at these temperatures.", "search": "The cells have 244 such bonds. The potential searched 24 at random, and 24 more whose tops or products were their cell's lowest in a quicker look at the rest. At the random ones it found a saddle at 14, products that didn't last at 3, no path at 3, other bonds reacting too or instead at 3 and the molecule splitting at another bond first at 1. Those counts aren't DFT's.", "summary_eV": {"the lowest top over the free gas": {"r²SCAN+rVV10": -1.05, "r²SCAN": -0.76, "rev-vdW-DF2": -0.84, "PBE0-D3(BJ)": -0.84, "note": "M and X stay bonded."}, "the barrier at the bond with the lowest top": {"r²SCAN+rVV10": 0.79, "r²SCAN": 0.79, "rev-vdW-DF2": 0.8, "PBE0-D3(BJ)": 0.83, "note": "M and X stay bonded."}, "the lowest energy of reaction": {"r²SCAN+rVV10": -2.45, "r²SCAN": -2.14, "rev-vdW-DF2": -2.25, "PBE0-D3(BJ)": -2.24, "note": "M and X stay bonded."}, "a typical top over the free gas": {"r²SCAN+rVV10": 0.99, "r²SCAN": 1.25, "rev-vdW-DF2": 1.18, "PBE0-D3(BJ)": 1.09, "note": "It's over 3 bonds. The potential found a path of this reaction's own at only 14 of 24 random bonds. M and X stay bonded at 2 of them. A doubt at one of them: The path's stretches weren't all joined by saddles' own descents, so it may have a further hump. The path's own end is only 0.04 eV under its top, so the way on to the products' lowest form may pass higher."}, "a typical barrier": {"note": "None is given at a metal, where it would mostly measure dragging a bound molecule from another cation to a crowded bond."}, "a typical energy of reaction": {"r²SCAN+rVV10": 0.35, "r²SCAN": 0.61, "rev-vdW-DF2": 0.56, "PBE0-D3(BJ)": 0.43, "note": "It's over 3 bonds. The potential found a path of this reaction's own at only 14 of 24 random bonds. M and X stay bonded at 2 of them."}}, "methods_agree_on": {"the sign of the lowest energy of reaction": true, "the sign of a typical energy of reaction": true, "the order of the bonds' tops": true, "the order of their energies of reaction": true}, "bonds": [{"cell": 1, "atoms_M_and_X": [5, 70], "chosen_for": "being typical", "outcome": "The path has one saddle.", "over_the_free_gas_and_the_bare_film_eV": {"before the top": {"r²SCAN+rVV10": -0.35, "r²SCAN": -0.07, "rev-vdW-DF2": -0.16, "PBE0-D3(BJ)": -0.26}, "top": {"r²SCAN+rVV10": 0.9, "r²SCAN": 1.17, "rev-vdW-DF2": 1.09, "PBE0-D3(BJ)": 0.97}, "products": {"r²SCAN+rVV10": 0.78, "r²SCAN": 1.05, "rev-vdW-DF2": 1.0, "PBE0-D3(BJ)": 0.79}}, "barrier_eV": {"r²SCAN+rVV10": 1.25, "r²SCAN": 1.24, "rev-vdW-DF2": 1.24, "PBE0-D3(BJ)": 1.23}, "r²SCAN+rVV10": {"zero-point_energies_to_add_eV": {"before the top": 0.13, "top": 0.02, "products": 0.12}, "top's_imaginary_wavenumber_with_the_rest_of_the_film_held_per_cm": 305, "bare_film": {"M's_neighbours_Å": "O 1.97, N 2.04, O 2.08, O 2.09, O 2.36, O 2.47, O 2.68", "X's_neighbours_Å": "Hf 1.93, Hf 2.07, Hf 2.36", "angles_at_X_from_M_degrees": [91, 124], "distances_Å": {"M–X": 2.36}, "Bader_charges": {"M": 2.6, "X": -1.27}, "gap_at_Γ_eV": {"r²SCAN+rVV10": 3.65, "PBE0-D3(BJ)": 5.32}}, "before the top": {"distances_Å": {"M–X": 2.31, "M–Y": 2.32, "Y–H": 0.97, "X–H": 3.21}, "Bader_charges": {"M": 2.61, "X": -1.29, "Y": -1.29, "H": 0.62}, "Y's_neighbours_Å": "H 0.97, H 0.99, Hf 2.32", "gap_at_Γ_eV": {"r²SCAN+rVV10": 3.59, "PBE0-D3(BJ)": 5.27}}, "top": {"distances_Å": {"M–X": 3.15, "M–Y": 2.19, "Y–H": 1.22, "X–H": 1.19}, "Bader_charges": {"M": 2.58, "X": -1.25, "Y": -1.31, "H": 0.61}, "other_bonds_changed": {"made": {"Hf–O(Y)": 1}}, "gap_at_Γ_eV": {"r²SCAN+rVV10": 3.52, "PBE0-D3(BJ)": 5.21}}, "products": {"distances_Å": {"M–X": 3.14, "M–Y": 2.14, "Y–H": 1.65, "X–H": 1.0}, "Bader_charges": {"M": 2.59, "X": -1.27, "Y": -1.32, "H": 0.62}, "Y's_neighbours_Å": "H 0.97, Hf 2.14, Hf 2.21", "other_bonds_changed": {"made": {"Hf–O": 1, "Hf–O(Y)": 1}}, "gap_at_Γ_eV": {"r²SCAN+rVV10": 3.54, "PBE0-D3(BJ)": 5.23}}, "atoms_about_M_at_the_top_Å": "Hf(M) 0.00 0.00 0.00; O 0.04 -1.92 0.57; N -1.86 -0.25 0.76; O 1.96 0.36 0.40; O 0.50 1.30 -1.59; O(Y) -0.17 -1.18 -1.83; O -0.06 2.04 1.33; H(H) -0.78 -0.24 -2.31; H 0.68 -1.45 -2.22; O(X) -1.83 0.25 -2.55; O 2.29 -2.26 -0.94; Hf -1.15 2.16 -2.56; O -2.45 -2.61 -1.27; Hf -2.20 -1.66 -3.05; O -0.57 -2.12 -4.15; O -0.77 0.34 -5.19; O -3.01 -0.71 -4.69", "rates": {"25 °C": {"log10_prefactor_per_s": 14.4, "log10_rate_once_there_per_s": -6.7, "log10_rate_at_1_bar_per_s": -10.7, "its_range_over_the_methods": [-15.3, -10.7], "free_energy_of_reaction_eV": 1.35}, "400 °C": {"log10_prefactor_per_s": 13.4, "log10_rate_once_there_per_s": 4.1, "log10_rate_at_1_bar_per_s": -2.4, "its_range_over_the_methods": [-4.5, -2.4], "free_energy_of_reaction_eV": 2.0}, "900 °C": {"log10_prefactor_per_s": 13.2, "log10_rate_once_there_per_s": 7.8, "log10_rate_at_1_bar_per_s": 0.6, "its_range_over_the_methods": [-0.6, 0.6], "free_energy_of_reaction_eV": 2.82}}}}, {"cell": 1, "atoms_M_and_X": [17, 75], "chosen_for": "being typical", "no_result": "r²SCAN+rVV10 gave no result here. The products fell back."}, {"cell": 2, "atoms_M_and_X": [5, 57], "chosen_for": "low products", "outcome": "The path has one saddle. The barrier counts from another minimum of the molecule's, which lies 0.22 eV under the path's start. The products' lowest form is 0.38 eV under the path's own end. M and X stay bonded in the products.", "over_the_free_gas_and_the_bare_film_eV": {"before the top": {"r²SCAN+rVV10": -1.84, "r²SCAN": -1.55, "rev-vdW-DF2": -1.63, "PBE0-D3(BJ)": -1.67}, "top": {"r²SCAN+rVV10": -0.74, "r²SCAN": -0.47, "rev-vdW-DF2": -0.47, "PBE0-D3(BJ)": -0.65}, "products": {"r²SCAN+rVV10": -2.45, "r²SCAN": -2.14, "rev-vdW-DF2": -2.25, "PBE0-D3(BJ)": -2.24}}, "barrier_eV": {"r²SCAN+rVV10": 1.09, "r²SCAN": 1.08, "rev-vdW-DF2": 1.16, "PBE0-D3(BJ)": 1.02}, "r²SCAN+rVV10": {"zero-point_energies_to_add_eV": {"before the top": 0.1, "top": 0.0, "products": 0.09}, "top's_imaginary_wavenumber_with_the_rest_of_the_film_held_per_cm": 888, "bare_film": {"M's_neighbours_Å": "O 1.96, O 2.02, O 2.07, O 2.21, O 2.24, O 2.24", "X's_neighbours_Å": "Hf 1.89, Hf 1.96", "angles_at_X_from_M_degrees": [147], "distances_Å": {"M–X": 1.96}, "Bader_charges": {"M": 2.64, "X": -1.21}, "gap_at_Γ_eV": {"r²SCAN+rVV10": 3.14, "PBE0-D3(BJ)": 4.85}}, "before the top": {"distances_Å": {"M–X": 1.97, "M–Y": 2.46, "Y–H": 0.99, "X–H": 3.75}, "Bader_charges": {"M": 2.65, "X": -1.22, "Y": -1.34, "H": 0.66}, "Y's_neighbours_Å": "H 0.99, H 1.03, Hf 2.46, Hf 2.48", "other_bonds_changed": {"made": {"Hf–O": 1, "Hf–O(Y)": 1}, "parted": {"Hf–O": 1}}, "gap_at_Γ_eV": {"r²SCAN+rVV10": 3.21, "PBE0-D3(BJ)": 4.91}}, "top": {"distances_Å": {"M–X": 2.05, "M–Y": 2.34, "Y–H": 1.2, "X–H": 1.28}, "Bader_charges": {"M": 2.64, "X": -1.26, "Y": -1.34, "H": 0.61}, "other_bonds_changed": {"made": {"Hf–O": 1, "Hf–O(Y)": 1}, "parted": {"Hf–O": 1}}, "gap_at_Γ_eV": {"r²SCAN+rVV10": 3.26, "PBE0-D3(BJ)": 4.95}}, "products": {"distances_Å": {"M–X": 2.31, "M–Y": 2.14, "Y–H": 4.0, "X–H": 1.01}, "Bader_charges": {"M": 2.7, "X": -1.32, "Y": -1.34, "H": 0.65}, "Y's_neighbours_Å": "H 0.97, Hf 2.14, Hf 2.14", "other_bonds_changed": {"made": {"Hf(M)–O": 1, "Hf–O": 1, "Hf–O(Y)": 1}, "parted": {"Hf(M)–O": 1, "Hf–O": 1}}, "gap_at_Γ_eV": {"r²SCAN+rVV10": 3.31, "PBE0-D3(BJ)": 5.03}}, "atoms_about_M_at_the_top_Å": "Hf(M) 0.00 0.00 0.00; O 1.93 -0.18 0.52; O 0.87 1.43 -1.16; O(X) -0.16 -1.91 -0.72; O -0.16 1.60 1.30; H(H) -1.35 -1.67 -0.31; O -0.08 -1.10 2.01; O(Y) -2.03 -1.07 0.47; O -0.86 -0.17 -2.56; H -2.87 -0.70 0.13; Hf -1.46 -2.57 2.13; Hf -0.41 -3.72 -1.44; O -0.67 -4.01 0.72; N -3.46 -1.06 -2.29; O -2.44 -3.43 -0.91; O -4.43 0.46 -0.43; O -1.00 -3.16 -3.17; Si -3.59 -2.74 -1.83", "rates": {"25 °C": {"log10_prefactor_per_s": 14.4, "log10_rate_once_there_per_s": -4.1, "log10_rate_at_1_bar_per_s": -4.1, "its_range_over_the_methods": [-5.2, -2.9], "free_energy_of_reaction_eV": -1.91}, "400 °C": {"log10_prefactor_per_s": 13.5, "log10_rate_once_there_per_s": 5.4, "log10_rate_at_1_bar_per_s": 5.4, "its_range_over_the_methods": [4.9, 5.9], "free_energy_of_reaction_eV": -1.27}, "900 °C": {"log10_prefactor_per_s": 13.3, "log10_rate_once_there_per_s": 8.6, "log10_rate_at_1_bar_per_s": 7.9, "its_range_over_the_methods": [6.8, 7.9], "free_energy_of_reaction_eV": -0.46}}}}, {"cell": 2, "atoms_M_and_X": [5, 72], "chosen_for": "a low top", "outcome": "The path has one saddle. M and X stay bonded in the products.", "over_the_free_gas_and_the_bare_film_eV": {"before the top": {"r²SCAN+rVV10": -1.84, "r²SCAN": -1.55, "rev-vdW-DF2": -1.63, "PBE0-D3(BJ)": -1.67}, "top": {"r²SCAN+rVV10": -1.05, "r²SCAN": -0.76, "rev-vdW-DF2": -0.84, "PBE0-D3(BJ)": -0.84}, "products": {"r²SCAN+rVV10": -1.89, "r²SCAN": -1.6, "rev-vdW-DF2": -1.61, "PBE0-D3(BJ)": -1.73}}, "barrier_eV": {"r²SCAN+rVV10": 0.79, "r²SCAN": 0.79, "rev-vdW-DF2": 0.8, "PBE0-D3(BJ)": 0.83}, "r²SCAN+rVV10": {"zero-point_energies_to_add_eV": {"before the top": 0.1, "top": -0.01, "products": 0.11}, "top's_imaginary_wavenumber_with_the_rest_of_the_film_held_per_cm": 1081, "bare_film": {"M's_neighbours_Å": "O 1.96, O 2.02, O 2.07, O 2.21, O 2.24, O 2.24", "X's_neighbours_Å": "Hf 2.00, Hf 2.09, Hf 2.21", "angles_at_X_from_M_degrees": [99, 137], "distances_Å": {"M–X": 2.21}, "Bader_charges": {"M": 2.64, "X": -1.29}, "gap_at_Γ_eV": {"r²SCAN+rVV10": 3.14, "PBE0-D3(BJ)": 4.85}}, "before the top": {"distances_Å": {"M–X": 2.18, "M–Y": 2.46, "Y–H": 1.03, "X–H": 2.64}, "Bader_charges": {"M": 2.65, "X": -1.28, "Y": -1.34, "H": 0.67}, "Y's_neighbours_Å": "H 0.99, H 1.03, Hf 2.46, Hf 2.48", "other_bonds_changed": {"made": {"Hf–O": 1, "Hf–O(Y)": 1}, "parted": {"Hf–O": 1}}, "gap_at_Γ_eV": {"r²SCAN+rVV10": 3.22, "PBE0-D3(BJ)": 4.91}}, "top": {"distances_Å": {"M–X": 2.38, "M–Y": 2.27, "Y–H": 1.23, "X–H": 1.29}, "Bader_charges": {"M": 2.63, "X": -1.32, "Y": -1.32, "H": 0.62}, "other_bonds_changed": {"made": {"Hf–O": 1, "Hf–O(Y)": 1}, "parted": {"Hf–O": 1}}, "gap_at_Γ_eV": {"r²SCAN+rVV10": 3.3, "PBE0-D3(BJ)": 5.01}}, "products": {"distances_Å": {"M–X": 2.37, "M–Y": 2.17, "Y–H": 3.47, "X–H": 0.97}, "Bader_charges": {"M": 2.65, "X": -1.32, "Y": -1.34, "H": 0.63}, "Y's_neighbours_Å": "H 0.97, Hf 2.16, Hf 2.17", "other_bonds_changed": {"made": {"Hf–O": 1, "Hf–O(Y)": 1}, "parted": {"Hf–O": 1}}, "gap_at_Γ_eV": {"r²SCAN+rVV10": 3.31, "PBE0-D3(BJ)": 5.02}}, "atoms_about_M_at_the_top_Å": "Hf(M) 0.00 0.00 0.00; O 0.39 -1.83 -0.47; O 0.69 1.73 -0.91; O 1.91 0.34 0.78; H(H) -1.46 0.84 1.48; O(Y) -2.02 -0.16 1.03; O -0.95 0.04 -2.08; O -0.08 -0.92 2.13; O(X) -0.52 1.72 1.56; O 2.07 -0.06 -2.02; H -2.86 0.13 0.62; Hf 0.81 3.06 0.69; Hf -1.59 -2.22 2.44; O -2.60 2.56 0.50; Hf -1.95 3.32 2.32; O -4.58 0.86 -0.08; O -3.01 1.89 3.14; N -0.33 4.63 1.54; O -0.75 2.93 4.16", "rates": {"25 °C": {"log10_prefactor_per_s": 14.6, "log10_rate_once_there_per_s": 1.3, "log10_rate_at_1_bar_per_s": 1.3, "its_range_over_the_methods": [0.5, 1.3], "free_energy_of_reaction_eV": -1.32}, "400 °C": {"log10_prefactor_per_s": 13.8, "log10_rate_once_there_per_s": 7.9, "log10_rate_at_1_bar_per_s": 7.9, "its_range_over_the_methods": [7.6, 7.9], "free_energy_of_reaction_eV": -0.69}, "900 °C": {"log10_prefactor_per_s": 13.6, "log10_rate_once_there_per_s": 10.2, "log10_rate_at_1_bar_per_s": 9.4, "its_range_over_the_methods": [8.2, 9.4], "free_energy_of_reaction_eV": 0.09}}}}, {"cell": 2, "atoms_M_and_X": [18, 56], "chosen_for": "a low top", "outcome": "The path has one saddle. M and X stay bonded in the products.", "over_the_free_gas_and_the_bare_film_eV": {"before the top": {"r²SCAN+rVV10": -1.84, "r²SCAN": -1.55, "rev-vdW-DF2": -1.63, "PBE0-D3(BJ)": -1.67}, "top": {"r²SCAN+rVV10": -0.99, "r²SCAN": -0.72, "rev-vdW-DF2": -0.71, "PBE0-D3(BJ)": -0.88}, "products": {"r²SCAN+rVV10": -2.06, "r²SCAN": -1.78, "rev-vdW-DF2": -1.8, "PBE0-D3(BJ)": -1.94}}, "barrier_eV": {"r²SCAN+rVV10": 0.84, "r²SCAN": 0.82, "rev-vdW-DF2": 0.92, "PBE0-D3(BJ)": 0.8}, "r²SCAN+rVV10": {"zero-point_energies_to_add_eV": {"before the top": 0.11, "top": 0.0, "products": 0.11}, "top's_imaginary_wavenumber_with_the_rest_of_the_film_held_per_cm": 750, "bare_film": {"M's_neighbours_Å": "O 2.02, O 2.05, N 2.06, N 2.10, O 2.14", "X's_neighbours_Å": "Hf 2.02, Hf 2.11, Hf 2.24", "angles_at_X_from_M_degrees": [122, 133], "distances_Å": {"M–X": 2.02}, "Bader_charges": {"M": 2.48, "X": -1.33}, "gap_at_Γ_eV": {"r²SCAN+rVV10": 3.14, "PBE0-D3(BJ)": 4.85}}, "before the top": {"distances_Å": {"M–X": 2.01, "M–Y": 2.48, "Y–H": 1.03, "X–H": 2.64}, "Bader_charges": {"M": 2.56, "X": -1.29, "Y": -1.34, "H": 0.67}, "Y's_neighbours_Å": "H 0.99, H 1.03, Hf 2.46, Hf 2.48", "other_bonds_changed": {"made": {"Hf–O(Y)": 1, "Hf–O": 1}, "parted": {"Hf–O": 1}}, "gap_at_Γ_eV": {"r²SCAN+rVV10": 3.21, "PBE0-D3(BJ)": 4.9}}, "top": {"distances_Å": {"M–X": 2.06, "M–Y": 2.46, "Y–H": 1.21, "X–H": 1.22}, "Bader_charges": {"M": 2.54, "X": -1.31, "Y": -1.34, "H": 0.63}, "other_bonds_changed": {"made": {"Hf–O(Y)": 1}}, "gap_at_Γ_eV": {"r²SCAN+rVV10": 3.24, "PBE0-D3(BJ)": 4.93}}, "products": {"distances_Å": {"M–X": 2.07, "M–Y": 2.03, "Y–H": 3.13, "X–H": 0.99}, "Bader_charges": {"M": 2.6, "X": -1.34, "Y": -1.32, "H": 0.67}, "Y's_neighbours_Å": "H 0.99, Hf 2.03, Hf 2.21", "other_bonds_changed": {"made": {"Hf–O(Y)": 1, "Hf(M)–O": 2}, "parted": {"Hf–O(X)": 1}}, "gap_at_Γ_eV": {"r²SCAN+rVV10": 3.27, "PBE0-D3(BJ)": 4.95}}, "atoms_about_M_at_the_top_Å": "Hf(M) 0.00 0.00 0.00; N -1.76 -1.03 -0.27; O(X) 1.23 1.65 0.10; O -1.02 0.46 1.73; O 0.79 -1.39 -1.38; N 0.86 -1.54 1.22; H(H) 0.30 2.17 -0.49; O(Y) -0.45 1.97 -1.41; H -1.22 2.57 -1.44; O 1.76 0.70 -2.76; O 0.23 2.73 2.42; Hf 3.23 1.92 0.12; Hf 1.43 2.62 -2.55; O -1.50 4.10 0.49; O 1.19 4.21 -1.06; O 3.27 2.68 -1.66; O 2.58 3.64 1.58; O -1.01 4.71 -2.12", "rates": {"25 °C": {"log10_prefactor_per_s": 14.5, "log10_rate_once_there_per_s": 0.2, "log10_rate_at_1_bar_per_s": 0.2, "its_range_over_the_methods": [-1.0, 1.0], "free_energy_of_reaction_eV": -1.51}, "400 °C": {"log10_prefactor_per_s": 13.7, "log10_rate_once_there_per_s": 7.4, "log10_rate_at_1_bar_per_s": 7.4, "its_range_over_the_methods": [6.9, 7.8], "free_energy_of_reaction_eV": -0.87}, "900 °C": {"log10_prefactor_per_s": 13.6, "log10_rate_once_there_per_s": 9.9, "log10_rate_at_1_bar_per_s": 9.2, "its_range_over_the_methods": [8.0, 9.2], "free_energy_of_reaction_eV": -0.06}}}}, {"cell": 3, "atoms_M_and_X": [16, 46], "chosen_for": "being typical", "outcome": "The path has one saddle. The barrier counts from another minimum of the molecule's, which lies 0.76 eV under the path's start. The molecule rests on another atom than M, and the barrier includes its move from there, where it may split more easily. With the rest of the film held, the reacting atoms have no unstable vibration at the top, so their softest stands in for it, and any rate is rougher. The products' lowest form is 1.15 eV under the path's own end. M and X stay bonded in the products.", "over_the_free_gas_and_the_bare_film_eV": {"before the top": {"r²SCAN+rVV10": -0.66, "r²SCAN": -0.4, "rev-vdW-DF2": -0.32, "PBE0-D3(BJ)": -0.63}, "top": {"r²SCAN+rVV10": 1.1, "r²SCAN": 1.37, "rev-vdW-DF2": 1.31, "PBE0-D3(BJ)": 1.21}, "products": {"r²SCAN+rVV10": -0.07, "r²SCAN": 0.2, "rev-vdW-DF2": 0.16, "PBE0-D3(BJ)": 0.04}}, "barrier_eV": {"r²SCAN+rVV10": 1.77, "r²SCAN": 1.78, "rev-vdW-DF2": 1.63, "PBE0-D3(BJ)": 1.84}, "r²SCAN+rVV10": {"zero-point_energies_to_add_eV": {"before the top": 0.09, "top": 0.06, "products": 0.13}, "bare_film": {"M's_neighbours_Å": "O 1.96, O 1.99, N 2.11, O 2.11, O 2.18, N 2.33", "X's_neighbours_Å": "Si 1.64, Hf 2.04, Hf 2.11", "angles_at_X_from_M_degrees": [97, 100], "distances_Å": {"M–X": 2.11}, "Bader_charges": {"M": 2.53, "X": -1.47}, "gap_at_Γ_eV": {"r²SCAN+rVV10": 3.23, "PBE0-D3(BJ)": 4.96}}, "before the top": {"distances_Å": {"M–X": 2.12, "M–Y": 3.45, "Y–H": 0.98, "X–H": 3.52}, "Bader_charges": {"M": 2.53, "X": -1.47, "Y": -1.32, "H": 0.66}, "Y's_neighbours_Å": "H 0.98, H 1.06, Hf 2.11", "other_bonds_changed": {"made": {"Hf–O(Y)": 1}}, "gap_at_Γ_eV": {"r²SCAN+rVV10": 3.44, "PBE0-D3(BJ)": 5.16}}, "top": {"distances_Å": {"M–X": 2.35, "M–Y": 2.28, "Y–H": 1.48, "X–H": 1.04}, "Bader_charges": {"M": 2.53, "X": -1.45, "Y": -1.34, "H": 0.62}, "other_bonds_changed": {"made": {"Hf–O(Y)": 2, "Hf–O": 1}}, "gap_at_Γ_eV": {"r²SCAN+rVV10": 3.42, "PBE0-D3(BJ)": 5.15}}, "products": {"distances_Å": {"M–X": 2.36, "M–Y": 2.2, "Y–H": 3.5, "X–H": 1.0}, "Bader_charges": {"M": 2.54, "X": -1.47, "Y": -1.33, "H": 0.68}, "Y's_neighbours_Å": "H 1.00, Hf 2.12, Hf 2.20, Hf 2.42", "other_bonds_changed": {"made": {"Hf–O(Y)": 2, "Hf–O": 1}, "parted": {"Hf–N": 1}}, "gap_at_Γ_eV": {"r²SCAN+rVV10": 3.4, "PBE0-D3(BJ)": 5.13}}, "atoms_about_M_at_the_top_Å": "Hf(M) 0.00 0.00 0.00; O 0.70 1.79 -0.50; O 0.79 -0.56 -1.81; N 0.65 0.08 1.97; O 0.25 -2.08 0.37; O(Y) -1.40 -1.33 -1.23; O(X) -1.82 0.98 -1.13; N -1.96 0.20 1.29; H(H) -2.10 -0.02 -1.11; Si -0.91 0.06 2.67; H -2.16 -1.85 -0.81; Si -2.60 1.42 0.32; Hf 0.56 -2.59 -1.62; Hf -1.05 0.09 -2.98; O -2.09 2.90 0.60; O -0.46 -2.04 -3.37; O -3.13 -2.45 0.04; O -4.09 1.04 -0.14; O -2.95 -0.74 -3.31; N -2.44 1.80 -3.81", "rates": {"25 °C": {"log10_prefactor_per_s": 13.0, "log10_rate_once_there_per_s": -16.9, "log10_rate_at_1_bar_per_s": -16.9, "its_range_over_the_methods": [-19.5, -16.9], "free_energy_of_reaction_eV": 0.53}, "400 °C": {"log10_prefactor_per_s": 12.8, "log10_rate_once_there_per_s": -0.5, "log10_rate_at_1_bar_per_s": -4.5, "its_range_over_the_methods": [-6.5, -4.5], "free_energy_of_reaction_eV": 1.21}, "900 °C": {"log10_prefactor_per_s": 12.7, "log10_rate_once_there_per_s": 5.1, "log10_rate_at_1_bar_per_s": -0.8, "its_range_over_the_methods": [-2.0, -0.8], "free_energy_of_reaction_eV": 2.09}}}, "doubts": ["Some of these results are doubtful; see the notes after them."], "notes_on_the_results": {"doubts": ["The path's stretches weren't all joined by saddles' own descents, so it may have a further hump.", "The path's own end is only 0.04 eV under its top, so the way on to the products' lowest form may pass higher."]}}, {"cell": 3, "atoms_M_and_X": [17, 47], "chosen_for": "being typical", "outcome": "The path has one saddle. The barrier counts from another minimum of the molecule's, which lies 0.26 eV under the path's start. That minimum was found close by in another search, which may not be among these runs. The molecule rests on another atom than M, and the barrier includes its move from there, where it may split more easily. M and X stay bonded in the products.", "over_the_free_gas_and_the_bare_film_eV": {"before the top": {"r²SCAN+rVV10": -0.78, "r²SCAN": -0.51, "rev-vdW-DF2": -0.61, "PBE0-D3(BJ)": -0.63}, "top": {"r²SCAN+rVV10": 0.96, "r²SCAN": 1.21, "rev-vdW-DF2": 1.16, "PBE0-D3(BJ)": 1.08}, "products": {"r²SCAN+rVV10": 0.33, "r²SCAN": 0.58, "rev-vdW-DF2": 0.51, "PBE0-D3(BJ)": 0.45}}, "barrier_eV": {"r²SCAN+rVV10": 1.75, "r²SCAN": 1.73, "rev-vdW-DF2": 1.77, "PBE0-D3(BJ)": 1.71}, "r²SCAN+rVV10": {"zero-point_energies_to_add_eV": {"before the top": 0.12, "top": 0.08, "products": 0.09}, "top's_imaginary_wavenumber_with_the_rest_of_the_film_held_per_cm": 199, "bare_film": {"M's_neighbours_Å": "O 1.89, O 2.02, O 2.11, N 2.12, N 2.17", "X's_neighbours_Å": "Si 1.60, Hf 1.89", "angles_at_X_from_M_degrees": [157], "distances_Å": {"M–X": 1.89}, "Bader_charges": {"M": 2.54, "X": -1.45}, "gap_at_Γ_eV": {"r²SCAN+rVV10": 3.23, "PBE0-D3(BJ)": 4.96}}, "before the top": {"distances_Å": {"M–X": 1.91, "M–Y": 5.06, "Y–H": 0.98, "X–H": 3.64}, "Bader_charges": {"M": 2.54, "X": -1.46, "Y": -1.32, "H": 0.66}, "Y's_neighbours_Å": "H 0.97, H 0.98, Hf 2.43", "other_bonds_changed": {"made": {"Hf–O(Y)": 1}}, "gap_at_Γ_eV": {"r²SCAN+rVV10": 3.25, "PBE0-D3(BJ)": 4.98}}, "top": {"distances_Å": {"M–X": 2.11, "M–Y": 2.06, "Y–H": 1.85, "X–H": 0.99}, "Bader_charges": {"M": 2.56, "X": -1.44, "Y": -1.29, "H": 0.67}, "gap_at_Γ_eV": {"r²SCAN+rVV10": 3.32, "PBE0-D3(BJ)": 5.05}}, "products": {"distances_Å": {"M–X": 2.04, "M–Y": 1.99, "Y–H": 3.41, "X–H": 1.02}, "Bader_charges": {"M": 2.57, "X": -1.48, "Y": -1.27, "H": 0.69}, "Y's_neighbours_Å": "H 0.96, Hf 1.99", "gap_at_Γ_eV": {"r²SCAN+rVV10": 3.28, "PBE0-D3(BJ)": 5.02}}, "atoms_about_M_at_the_top_Å": "Hf(M) 0.00 0.00 0.00; O -0.97 0.31 1.72; O(Y) 1.09 -1.35 1.12; N 1.49 1.37 0.52; O(X) -0.40 -2.00 -0.56; O -2.09 0.48 -0.63; N 0.11 1.10 -2.02; H(H) -0.36 -2.25 0.40; H 1.39 -1.17 2.01; Si -1.35 1.84 1.76; O -1.15 2.72 0.39; Si 0.57 -3.19 -1.21; O 2.17 -3.09 -0.90; O -2.21 -2.10 -2.41; N 0.23 -3.31 -2.82; O 0.04 -4.37 -0.28", "rates": {"25 °C": {"log10_prefactor_per_s": 13.2, "log10_rate_once_there_per_s": -16.3, "log10_rate_at_1_bar_per_s": -16.3, "its_range_over_the_methods": [-16.8, -15.8], "free_energy_of_reaction_eV": 0.87}, "400 °C": {"log10_prefactor_per_s": 13.0, "log10_rate_once_there_per_s": -0.1, "log10_rate_at_1_bar_per_s": -2.9, "its_range_over_the_methods": [-4.8, -2.9], "free_energy_of_reaction_eV": 1.49}, "900 °C": {"log10_prefactor_per_s": 12.9, "log10_rate_once_there_per_s": 5.4, "log10_rate_at_1_bar_per_s": 0.5, "its_range_over_the_methods": [-0.5, 0.5], "free_energy_of_reaction_eV": 2.28}}}}], "run_times": ["r²SCAN+rVV10 relaxation of the film alone, in VASP, 3 runs (110 atoms): 228 to 423 s each on 16 vCPUs (AMD EPYC, Intel Xeon).", "a search for the reaction's paths with the learned potential PET-MAD and D3(BJ), 3 runs (113 atoms): 8,340 to 8,587 s each on 8 vCPUs (AMD EPYC).", "r²SCAN+rVV10 search for the saddle and its two sides, in VASP, with the learned potential PET-MAD choosing the steps, 7 runs (113 atoms): 1,800 to 5,352 s each on 16 vCPUs (AMD EPYC, Intel Xeon).", "r²SCAN+rVV10 relaxation of the products, in VASP, with the learned potential PET-MAD choosing the steps, 7 runs (113 atoms): 219 to 430 s each on 16 vCPUs (AMD EPYC, Intel Xeon).", "single points in r²SCAN+rVV10, then rev-vdW-DF2, then r²SCAN, then PBE0-D3(BJ), in VASP, 22 runs (3 to 113 atoms): 158 to 3,790 s each on 16 vCPUs (AMD EPYC, Intel Xeon).", "r²SCAN+rVV10 vibrations of the reacting atoms, by finite differences, in VASP, 24 runs (110 to 113 atoms): 658 to 3,274 s each on 16 vCPUs (AMD EPYC, Intel Xeon).", "r²SCAN+rVV10 single points with no spin, opposed spins and as a triplet, in VASP, 12 runs (113 atoms): 1,017 to 2,587 s each on 16 vCPUs (AMD EPYC, Intel Xeon).", "r²SCAN+rVV10 relaxation of the film once the gas is taken out, in VASP, with the learned potential PET-MAD choosing the steps, 6 runs (110 atoms): 406 to 772 s each on 16 vCPUs (AMD EPYC).", "r²SCAN+rVV10 relaxation and vibrations of the free gas, in VASP (3 atoms): 507 s on 16 vCPUs (Intel Xeon)."]}